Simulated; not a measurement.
{"formula": "CsYGeS4", "space_group": "P2_1/m", "property": "relaxed structure and formation energy", "method": {"name": "r²SCAN+rVV10", "program": "dft"}, "notes": ["A learned potential took the relaxation's first steps, and DFT finished it. No distortion of lower symmetry was looked for, except any that an order of spins or orbitals brings, so the crystal may be unstable against one.", "The hull is built from a list of measured and predicted phases of these elements, in the same method. Most of those were relaxed by a learned potential and then loosely by DFT, which in a few left the potential's cell as it was.", "In our tests the cohesive energies of 22 transition metals missed by 0.4 eV per atom on average, and a compound carries its elements' errors in proportion.", "A label such as S1 counts that element's sites, in the structure's order.", "The formation energy is relative to bcc Cs, hcp Y (ferromagnetic in r²SCAN+rVV10, unlike the real metal; the moments lower that metal by about 40 meV per Y atom), diamond Ge and orthorhombic S₈.", "The gap in r²SCAN+rVV10 is typically 20 to 30% too narrow, by our tests."], "structure": {"cell": {"a": 6.408, "b": 6.709, "c": 9.329, "beta": 109.15}, "sites": [["Cs", "2e", 0.2446, 0.25, 0.4416], ["Y", "2e", 0.2736, 0.25, 0.9521], ["Ge", "2e", 0.7181, 0.25, 0.8357], ["S", "2e", 0.9151, 0.25, 0.6841], ["S", "2e", 0.9375, 0.25, 0.0725], ["S", "4f", 0.486, 0.505, 0.8031]], "relaxed_in": "r²SCAN+rVV10", "before_relaxation": {"source": "a calculated one from the Alexandria database", "space_group": "P2_1/m", "cell": {"a": 6.522, "b": 6.829, "c": 9.512, "beta": 108.25}, "sites": [["Cs", "2e", 0.2371, 0.25, 0.4386], ["Y", "2e", 0.2776, 0.25, 0.9535], ["Ge", "2e", 0.7268, 0.25, 0.8415], ["S", "2e", 0.9265, 0.25, 0.6924], ["S", "2e", 0.9432, 0.25, 0.0724], ["S", "4f", 0.4946, 0.5018, 0.8085]]}}, "values": {"formation_energy_eV_per_atom": -1.499, "energy_above_hull_meV_per_atom": 10, "cohesive_energy_eV_per_atom": 4.57, "band_gap_eV": 2.53, "gap_is_direct": false, "least_direct_gap_eV": 2.64, "density_g_per_cm3": 3.71, "volume_Å3_per_atom": 27.06, "magnetic_order": "none", "dimensions_of_bonding": 3, "is_polar": false, "nearest_neighbours_Å": {"Ge–S": 2.18, "Y–S": 2.74, "Cs–S": 3.36}, "neighbours": {"Cs": "9 S (8 at 3.36 to 3.67 and 1 at 4.15 Å) and 1 Ge at 3.93 Å [2 more S at 4.78 Å]", "Y": "8 S (6 at 2.74 to 2.83 and 2 at 3.60 Å) and 2 Ge at 3.36 Å [1 more S at 4.03 Å]", "Ge": "4 S (1 at 2.18, 1 at 2.19 and 2 at 2.22 Å) [GeS₄ tetrahedron, angles 101 to 115°]", "S1": "1 Ge at 2.18 Å, 1 Y at 2.79 Å and 4 Cs (1 at 3.56, 2 at 3.59 and 1 at 4.15 Å)", "S2": "1 Ge at 2.19 Å, 3 Y (1 at 2.74 and 2 at 3.60 Å) and 1 Cs at 3.36 Å", "S3": "1 Ge at 2.22 Å, 2 Y at 2.82 and 2.83 Å and 2 Cs at 3.64 and 3.67 Å"}, "lowest_mixture_of_other_formulas": [{"formula": "Cs2Ge2S5", "space_group": "C2/c", "share_of_atoms": 0.643, "formation_energy_eV_per_atom": -0.951, "structure_is_from": "the Materials Project"}, {"formula": "Y2S3", "space_group": "Pnma", "share_of_atoms": 0.357, "formation_energy_eV_per_atom": -2.427, "structure_is_from": "the Materials Project"}], "energy_above_that_mixture_meV_per_atom": -20}, "notes_on_the_results": {"notes": ["Through its 8 S, Y shares edges with 4 Y and 4 Ge, and corners with 2 Y. Through its 4 S, Ge shares edges with 4 Y. That count leaves out Cs.", "The crystal lies 10 meV per atom above another structure of this formula, one built by analogy with a form of CsSmGeS₄, in space group P2_12_12_1. That structure has a formation energy of −1.509 eV per atom and 27.2 Å³ per atom, and is listed with 28 atoms in its primitive cell. On its own mesh of k-points, that structure's gap is 2.9 eV in r²SCAN+rVV10.", "The Y₂S₃ in the mixture lies 10 meV per atom below a measured form, which is in space group P2_1/m (COD 4030479).", "No moments survive from a start with parallel spins.", "The band gap is indirect, from Γ to the zone-boundary point k = (0.5, 0, 0). The least direct gap lies at Γ. Here k is in the reciprocal axes of the conventional cell."], "on_the_method": {"known_error": "On compounds with a large volume per atom in our tests, it missed measured formation enthalpies by 0.06 eV per atom and volumes by 1.7% on average. Its competing phases and elements may have used any of our builds. Put on one zero, their energies agreed within 0.13 meV per atom in nine of ten, but about one magnetic run in fifty ended in another state."}}, "run_times": {"relaxation_and_ground_state": ["The learned potential PET-MAD, first guess at the structure, which DFT may not use (14 atoms): 13 s on 4 vCPUs (AMD EPYC).", "r²SCAN+rVV10 single point (14 atoms, 24 k-points, spin-polarised): 30 s on 4 vCPUs (Intel Xeon).", "r²SCAN+rVV10 single point (14 atoms, 96 k-points): 16 s on 16 vCPUs (Intel Xeon).", "r²SCAN+rVV10 relaxation (14 atoms, 24 k-points, 6 steps): 15 s on 16 vCPUs (Intel Xeon).", "r²SCAN+rVV10 single point with band energies, 2 runs (14 atoms, 24 k-points): 12 s (bands at 38 k-points) and 17 s (bands at 84 k-points) on 16 vCPUs (Intel Xeon).", "r²SCAN+rVV10 single point with band energies, 2 runs (14 atoms, 24 k-points, bands at 10 k-points): 14 to 20 s each on 4 vCPUs (Intel Xeon).", "Together these used 21 vCPU-minutes."]}}